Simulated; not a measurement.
{"formula": "Ti4Pt5Al", "space_group": "P4/mmm", "property": "optical response and colour of a metal", "method": {"name": "r²SCAN", "program": "dft", "known_error": "In our tests on 21 metals, its reflectance near 633 nm missed the measured one by 4 percentage points in the median, but by 19 to 28 in copper, TiN and AuAl₂, and in an earlier test by 38 in VN."}, "notes": ["The spectrum is that of independent particles, without local fields or spin–orbit coupling. The free electrons' damping isn't calculated, but taken as 0.1 eV. The transitions between bands are smeared by 0.1 eV, and their lifetimes, which would smooth peaks and dips, are left out.", "A reflectance is a flat surface's at normal incidence, and the colour is that of its mirror reflection in daylight. They and ε are means over polarisations. The film is free-standing and has that mean ε, and the sunlight is AM1.5G. The sphere is far smaller than the wavelength, and a value for a range is a mean over photon energy.", "These are the figures of the magnetic order that is given, and can change much with that order. The plasma energy and colour can be far off if the moments are false.", "The lowest plasmon is taken as the first energy at which ε₁ rises through zero with an ε₂ under 2, or under 5 if that zero is sharp. The strongest peak of energy loss can lie far higher. Over 8 eV ε₁ often grazes zero, so the plasmon can be many eV wide, and another zero could have counted. Its energy hasn't been tested against measurement."], "caution": "The crystal's structure or ground state is in some doubt; see the notes after the results.", "values": {"unscreened_plasma_energy_of_free_electrons_eV": 4.09, "least_unscreened_plasma_energy_over_polarisations_eV": 1.06, "polarisation_of_plasmon_and_onset": "across c", "lowest_plasmon_eV": 12.03, "interband_onset_eV": null, "reflectance_percent": {"450 nm": 49, "550 nm": 53, "633 nm": 55, "650 nm": 55}, "permittivity_at_633_nm": {"ε1": -0.23, "ε2": 21}, "interband_ε2": {"0.5 eV": 69, "0.75 eV": 39, "1 eV": 51, "1.25 eV": 35, "1.5 eV": 24, "2 eV": 21, "3 eV": 15, "5 eV": 11}, "plasmonic_quality_−ε1/ε2_at_633_nm": 0.01, "colour_CIELAB": {"L*": 78, "a*": 1, "b*": 4, "C*": 4}, "sunlight_absorbed_by_an_opaque_piece_percent": 40, "daylight_through_a_10_nm_film_percent": 23, "width_of_hyperbolic_range_eV": 0.0, "absorption_of_a_small_sphere_in_water_um2_per_um3": {"400 to 700 nm": 15, "700 to 1350 nm": 5.1}, "mean_interband_ε2_from_800_to_2500_nm": 41}, "structure": {"cell": {"a": 3.344, "c": 13.89}, "sites": [["Ti", "2g", 0, 0, 0.1003], ["Ti", "2g", 0, 0, 0.2978], ["Pt", "1c", 0.5, 0.5, 0], ["Pt", "2h", 0.5, 0.5, 0.2004], ["Pt", "2h", 0.5, 0.5, 0.4008], ["Al", "1b", 0, 0, 0.5]], "relaxed_in": "r²SCAN", "starting_structure": "a calculated one from the Alexandria database"}, "ground_state": {"method": "r²SCAN", "program": "dft", "energy_above_hull_meV_per_atom": 107, "magnetic_order": "antiferromagnetic"}, "notes_on_the_results": {"notes": ["The free electrons' plasma energy is 4.09 eV (5.0 across c and 1.1 along c). The plasmon is given for light polarised across c, where the crystal conducts best. That polarisation's ε₁ first rises through zero at 1.81 eV, but with an ε₂ of 18 that is too damped to count as a plasmon. The lowest zero that is sharp, or has little loss, is the plasmon at 12.03 eV.", "Up to 8 eV, the mean ε₂ of the transitions between bands has a local peak of 15 at 4.1 eV. For light polarised across c, the ε₂ of the transitions between bands is already over 1 at 0.3 eV, the lowest energy that is looked at, so no onset is given. A clear window, in which it stays under 1 just above the plasmon, is looked for only where the plasmon lies under 5 eV.", "At 633 nm, by axis, ε is 0.54 + 19i across c and −1.8 + 24i along c. Depending on the polarisation, it reflects 53% across c and 58% along c, a contrast of 5 points.", "The absorption of a small sphere of it in water has no strong, clear peak between 0.5 and 5 eV, but rises to 50 μm² per μm³ by 5 eV. The sphere's plasmon needs ε₁ near −3.5 and a small ε₂.", "From 2.91 eV to 4.44 eV, ε₁ is negative for one polarisation and positive for another, and that is the widest of several such stretches. But to count as hyperbolic it has to be larger in size than ε₂ in both, and no such range is 0.05 eV wide. Within that stretch it comes nearest at 4.06 eV, where ε is 3.0 + 15i across c and −2.9 + 15i along c.", "The remaining notes are on the crystal's structure and ground state.", "DFT often gives a metal weak moments that the real one lacks, so this one's may not be real."]}, "run_times": {"this_property": ["r²SCAN single point with independent-particle optics (10 atoms, 576 k-points, 288-point k-mesh for the optics, 168 bands, k·p interpolation between the k-points, spin-polarised): 7.2 min on 4 vCPUs (Intel Xeon)."]}}